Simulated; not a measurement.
{"step": "H2O* + I* → HI* + OH*", "face": "Al₃Ti(110)", "about": "Part of a network of reactions for the thermal atomic layer deposition of Al3Ti on itself. The slab was cut from the crystal at rev-vdW-DF2's lattice (a = 3.833, c = 8.610 Å), and is 8.1 Å thick, with its lowest 57% of atoms held and Al outermost. In rev-vdW-DF2 it had the lowest surface energy of 23 endings of 9 low-index faces that aren't polar, each in its smallest cell, at chemical potentials midway between those of the film's equilibria with its two neighbouring solids. In rev-vdW-DF2's tests of this slab with Cl, CO and an adatom, a finer k-mesh than the energies' moved an energy of adsorption by up to 0.03 eV (1.9%), a wider cell (where the site was the same) by 0.007 eV (0.5%), and more held layers by 0.07 eV (4.5%), where the percentages are of those energies' mean size.", "method": "Plane-wave PAW DFT in our DFT code. rev-vdW-DF2 made the structures and vibrations, from starts that learned potentials proposed, and r²SCAN+rVV10, optB88-vdW and RPBE are single points on those structures. optB88-vdW is close kin to rev-vdW-DF2, so their agreement shows little, and RPBE has no dispersion, so it binds large fragments too weakly. A star marks what is adsorbed. Each fragment is alone in its cell on a clean face, where a film that grows is crowded and rough. Energies are electronic, with no zero-point energy unless they say so. The slab is Al66Ti18, with its lowest 48 atoms held, in a cell of 1.40 nm² by 25 Å, with a dipole correction. Its k-mesh is 2×2 shifted for structures and 3×3 shifted for energies, which are extrapolated from a Gaussian smearing of 0.2 eV. Each energy had a search for lower electronic states. rev-vdW-DF2's also tested for a magnet, and the other methods have spin only where it found one. Wavenumbers are with the slab held still, so by the reduced mass the stretch of a bond to one of its atoms is too low, by up to about half where that atom is much the lighter. Reactants and products are each at their lowest found, and apart, from runs that aren't among those timed here. Atoms count as bonded within 1.22 times the sum of their covalent radii plus 0.1 Å, and hollows of different stacking aren't told apart.", "search": "The learned potential PET-MAD began 18 scans and 40 guesses with the bonds half made, and refined the lowest, which it also tried at 24 other places. Another learned potential climbed from 32 copies of the lowest tops. DFT tried 3 of the lowest paths, and a lower one may exist. Moves between sites and conformers are taken to be faster than the step. One calculator jumped between all these structures, which is the likely cause of any warning on its trajectory's energy.", "known_errors": ["Against 15 barriers of small molecules on Ru, Rh, Ir and NiAl, derived from measurements (three are those of functionals that match molecular beams, one of them RPBE), the mean absolute error was 0.41 eV (46% of the mean size) in rev-vdW-DF2, 0.50 (55%) in r²SCAN+rVV10, 0.35 (39%) in optB88-vdW and 0.16 (18%) in RPBE. On average rev-vdW-DF2 put the 7 from the gas 0.56 eV (77%) too low, the 5 splittings on the surface 0.29 eV (31%) too low and the 3 recombinations 0.28 eV (22%) too high. In rev-vdW-DF2, 29 differences between them of over 0.2 eV (0.87 on average) were 58% off, and 86% had the right sign. So rev-vdW-DF2 missed our pass mark (0.2 eV and 25%, with differences under 50% off and 85% right in sign). RPBE met it. Trends between faces are barely tested. No measured case had a halogen, a precursor or a large ligand, or was on Mo or a silicide.", "A random 162 steps were searched again on PET-MAD alone, about three times as hard and from another seed. In rev-vdW-DF2 its top was over 0.1 eV lower (about 14% of a typical barrier) in 24, and that much higher in 11. Only 10 of the lower ones were converged saddles that lead to the products, and those were at most 0.5 eV lower.", "As a test of the program alone, VASP made r²SCAN+rVV10 single points on the same structures for 1099 steps of smaller fragments without spin. Its barriers differed from our DFT code's by a mean 0.004 eV (0.6% of their mean size), and by at most 0.03."], "outcome": "The top is a saddle that was converged on DFT's forces, with a negative curvature along its mode. DFT relaxations from its two sides gave the structures before and after it. Those could stop at 0.05 eV/Å, so either may be a shelf and no true minimum.", "top_above_the_reactants_eV": {"rev-vdW-DF2": 0.61, "r²SCAN+rVV10": 0.73, "optB88-vdW": 0.58, "RPBE": 0.74, "range": "0.16 eV, 24% of their mean size (0.15 eV without RPBE)"}, "reaction_energy_eV": {"rev-vdW-DF2": 0.51, "r²SCAN+rVV10": 0.6, "optB88-vdW": 0.45, "RPBE": 0.58, "range": "0.15 eV, 28% of their mean size (0.15 eV without RPBE)", "signs": "agree"}, "rates": {"about": "By transition-state theory, at kT/h over the highest in free energy of the top and the two sides, with no tunnelling, diffusion or count of equivalent paths. Where two fragments meet, a constant is per site, and is to be multiplied by both coverages. The adsorbate's atoms vibrate harmonically on a rigid slab, with imaginary modes and those under 50 cm⁻¹ raised to that, which understates the entropy of what is loosely bound.", "°C": [200, 300, 400], "forward": {"rev-vdW-DF2_zero_point_change_to_the_top_eV": -0.15, "rev-vdW-DF2_prefactor_over_the_top_at_300_°C_per_s": "5.6e+11", "log10_rate_constant_per_s": {"rev-vdW-DF2": [6.9, 7.7, 8.3], "r²SCAN+rVV10": [5.5, 6.6, 7.4], "optB88-vdW": [7.1, 7.9, 8.5], "RPBE": [5.4, 6.5, 7.3], "range": [1.7, 1.4, 1.2], "range_without_RPBE": [1.6, 1.3, 1.1]}}, "backward": {"rev-vdW-DF2_zero_point_change_to_the_top_eV": -0.02, "rev-vdW-DF2_prefactor_over_the_top_at_300_°C_per_s": "1.1e+12", "log10_rate_constant_per_s": {"rev-vdW-DF2": [11.3, 11.4, 11.4], "r²SCAN+rVV10": [10.9, 11.1, 11.2], "optB88-vdW": [10.9, 11.0, 11.2], "RPBE": [10.6, 10.8, 10.9], "range": [0.7, 0.6, 0.5], "range_without_RPBE": [0.4, 0.4, 0.2]}}}, "in_rev-vdW-DF2": {"apart": {"H2O*": "O to 1 Al", "I*": "I to 2 Al", "HI*": "no bond to the slab", "OH*": "O to 2 Al"}, "along_the_path": {"before": {"eV_against_the_top_on_the_structures_mesh": -0.76, "parting_O1–H2_Å": 1.0, "forming_H2–I4_Å": 2.57, "bonded": "O to 1 Al; I to 2 Al"}, "top": {"eV_against_the_top_on_the_structures_mesh": 0.0, "parting_O1–H2_Å": 1.47, "forming_H2–I4_Å": 1.78, "bonded": "O to 2 Al"}, "after": {"eV_against_the_top_on_the_structures_mesh": -0.06, "parting_O1–H2_Å": 2.07, "forming_H2–I4_Å": 1.65, "bonded": "O to 2 Al"}}, "at_the_top": {"bonds_to_the_slab_Å": {"O1–Al(s)": [2.03, 2.05]}, "own_bonds_Å": {"O1–H3": 0.98, "H2–I4": 1.78}, "bader_charge_e": -0.92, "bader_charges_e": {"O1": -1.42, "H2": 0.23, "H3": 0.56, "I4": -0.29}, "work_function_eV": {"clean": 4.3, "with_it": 4.22}, "largest_move_of_a_slab_atom_Å": 0.11, "wavenumbers_cm-1": "290i 14 44 67 169 269 571 708 732 905 955 3545", "structure_Å": "O1 0.00 0.00 1.50; H2 0.13 -1.28 2.21; H3 0.00 0.72 2.16; I4 0.35 -2.87 2.96; Al(s) -1.41 0.21 0.03; Al(s) 1.36 0.22 0.02"}}, "notes_on_the_results": {"doubts": ["The minimum just before the top, with the reactants side by side, lies 0.16 eV below them apart, so the barrier from there is that much higher."]}, "run_times": ["a search for a fragment's poses with the learned potential PET-MAD (87 atoms): 141 s on 16 vCPUs (AMD EPYC).", "a search for a step's saddles with the learned potential PET-MAD (88 atoms): 1,808 s on 16 vCPUs (Intel Xeon).", "rev-vdW-DF2 search for a saddle and its ends in our DFT code, with the learned potential PET-MAD choosing the steps, 2 runs (88 atoms): 274 to 832 s each on 16 vCPUs (AMD EPYC, Intel Xeon).", "rev-vdW-DF2 relaxation of a slab in our DFT code (84 atoms): 22 s on 16 vCPUs (AMD EPYC).", "rev-vdW-DF2 single point on a slab in our DFT code, with a search for lower electronic states, 3 runs (84 to 88 atoms): 16 to 228 s each on 16 vCPUs (AMD EPYC).", "r²SCAN+rVV10 single point on a slab in our DFT code, with a search for lower electronic states, 2 runs (84 to 88 atoms): 87 to 102 s each on 16 vCPUs (AMD EPYC).", "optB88-vdW single point on a slab in our DFT code, with a search for lower electronic states, 2 runs (84 to 88 atoms): 23 to 79 s each on 16 vCPUs (AMD EPYC, Intel Xeon).", "RPBE single point on a slab in our DFT code, with a search for lower electronic states, 2 runs (84 to 88 atoms): 21 to 98 s each on 16 vCPUs (AMD EPYC, Intel Xeon).", "searches for saddles and their ends with a learned potential, and not DFT (88 atoms): 8 s on one shared H100.", "rev-vdW-DF2 force constants of an adsorbate by finite differences in our DFT code (88 atoms): 541 s on 16 vCPUs (Intel Xeon)."]}